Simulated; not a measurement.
{"formula": "Rb3HCl2", "space_group": "P-3m1", "property": "spin–orbit splittings at the band edges", "method": {"name": "r²SCAN with spin–orbit coupling", "program": "dft", "known_error": "In our tests on 11 semiconductors with no atom heavier than tellurium, r²SCAN's split-off energies were typically 5% under the measured ones (in Carrier and Wei, arXiv:cond-mat/0403409), while its gaps are usually too narrow, and its spin splittings have had only one test against measurement (Sakano et al., arXiv:1205.3005)."}, "notes": ["The bands, and so the gap, were made self-consistent with spin–orbit coupling, with no atom moved.", "The crystal has an inversion, which with time reversal keeps every level twofold, so no band's spins are split.", "Coordinates of k are in the reciprocal axes of the conventional cell.", "The remaining notes are on the crystal's structure and ground state.", "The gap in r²SCAN+rVV10 is typically 20 to 30% too narrow, by our tests."], "values": {"r²SCAN_gap_without_the_coupling_eV": 3.85, "r²SCAN_gap_with_the_coupling_eV": 3.85, "valence_top_at": "near k = (0.33, 0.33, 0.33)", "conduction_bottom_at": "A", "valence_spin_splitting_meV": 0, "valence_spin_splitting_coefficient_α_eV_Å": 0, "conduction_spin_splitting_meV": 0, "conduction_spin_splitting_coefficient_α_eV_Å": 0}, "structure": {"cell": {"a": 4.497, "c": 11.082}, "sites": [["Rb", "1a", 0, 0, 0], ["Rb", "2d", "1/3", "2/3", 0.3531], ["H", "1b", 0, 0, 0.5], ["Cl", "2d", "1/3", "2/3", 0.8235]], "relaxed_in": "r²SCAN+rVV10", "starting_structure": "a calculated one from the Open Quantum Materials Database"}, "ground_state": {"method": "r²SCAN+rVV10", "program": "dft", "energy_above_hull_meV_per_atom": 12, "magnetic_order": "none"}, "notes_on_the_results": {"notes": ["Without the coupling, neither edge is a threefold level that lies clear of the other bands, so no split-off energy is given."]}, "run_times": {"this_property": ["r²SCAN single point, 2 runs (6 atoms): 4 s (243 k-points) and 6 s (50 k-points) on 4 vCPUs (Intel Xeon).", "r²SCAN single point with band energies, 3 runs (6 atoms, 50 k-points): from 5 s (bands at 7 k-points) to 13 s (bands at 53 k-points) on 4 vCPUs (Intel Xeon), summing to 24 s.", "r²SCAN+SOC single point with band energies (6 atoms, 50 k-points, with a search for the band edges over many further k-points): 6 s on 16 vCPUs (Intel Xeon).", "Together these used 3.9 vCPU-minutes."]}}